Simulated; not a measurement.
{"formula": "HgTe", "space_group": "P3_221", "property": "vacancy", "of": {"defect": "Te vacancy", "charge": 0}, "method": {"name": "r²SCAN+rVV10 supercell, relaxed in a fixed cell", "program": "dft", "known_error": "In 25 pure metals the vacancy's energy was 0.3 eV from the measured one on average and up to 1.1 eV off, and five vacancies other than O's in compounds with a gap were 0.2 to 1.1 eV too low; no alloy or metallic compound was checked, and of magnetic compounds only two oxides, whose O vacancies were 0.3 and 0.9 eV too high."}, "notes": ["Only the neutral defect was calculated, though in a crystal with a gap a charged one may cost less.", "The values leave out spin–orbit coupling.", "The remaining notes are on the crystal's structure and ground state.", "Without spin–orbit coupling, a narrow gap in r²SCAN+rVV10 of a compound of Sb, Te, Hg or Tl can be too wide as well as too narrow."], "structure": {"cell": {"a": 4.558, "c": 10.284}, "sites": [["Hg", "3a", 0.3374, 0, "2/3"], ["Te", "3b", 0.4695, 0, "1/6"]], "relaxed_in": "r²SCAN+rVV10", "starting_structure": "a calculated one from the Materials Project"}, "values": {"formation_energy_with_its_atom_put_in_its_element_eV": null, "element_as": null, "change_of_net_moment_muB": null}, "ground_state": {"method": "r²SCAN+rVV10", "program": "dft", "energy_above_hull_meV_per_atom": 9, "magnetic_order": "none"}, "notes_on_the_results": {"notes": ["Its energy isn't settled. Of the 55 atoms over 5.0 Å away, it moves 1 by more than the 0.5 Å that is allowed. The largest such move is Hg's 0.73 Å, so the supercell may be too small for it, or the crystal unstable. In a supercell of 72 atoms that repeats every 10.3 Å, the calculation gave 1.23 eV for the vacancy, against trigonal Te (space group P3_121). A lone vacancy's energy in this crystal may be very different, so nothing here counts as a value. A learned potential (PET-OMat) gave DFT its first guess.", "The remaining notes are on the crystal's structure and ground state.", "The crystal lies 9 meV per atom above another structure of this formula, a measured one (COD 1537778) in space group F-43m."]}, "run_times": {"this_property": ["The learned potential PET-OMat, relaxations of a supercell with a vacancy (71 atoms, 1 defect position): 57 s on 16 vCPUs (AMD EPYC).", "r²SCAN+rVV10 relaxation in a fixed cell, 4 runs (12 k-points): from 4.5 min (71 atoms, 6 steps) to 6.7 min (71 atoms, 11 steps) on 16 vCPUs (AMD EPYC), summing to 22 min.", "r²SCAN+rVV10 single point, 9 runs (71 atoms): from 75 s (12 k-points) to 3.8 min (24 k-points) on 16 vCPUs (AMD EPYC), summing to 25 min.", "r²SCAN+rVV10 single point, 2 runs (6 atoms): 11 s (144 k-points) and 15 s (288 k-points) on 4 vCPUs (AMD EPYC).", "Together these used 13 vCPU-hours.", "Its runs, timed or not, include those on the perfect crystal, but not any shared ones behind its element's energy."]}}